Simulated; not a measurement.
{"formula": "SiC", "space_group": "P6_3mc", "property": "point defect", "of": {"defect": "P on Si's site", "site": ["Si", "2b", "1/3", "2/3", 0.8333]}, "method": {"name": "r²SCAN supercell at one k-point, searched from several starting structures in PBEsol, corrected for its size, and set against HSE06's band edges, with the energies of the states that are stable or nearly so from a larger supercell of 228 atoms", "program": "VASP 6.6.1, with our DFT code for the band edges and the permittivity, and pydefect 0.10.1 for the correction", "known_error": "Twenty donors' levels were 0.15 eV from measured ones on average, but the seven deeper than 0.1 eV were 0.4 off and the worst 1.4; formation energies were 0.5 eV off for Schottky and Frenkel pairs, nearly all in halides, and a like calculation of neutral oxygen vacancies was 0.8 eV off; those tests had no larger supercell."}, "notes": ["A DX centre isn't ruled out, since the search has missed that deep state of charge −1 in other such donors. Only the nearest neighbours are listed, so longer bonds may be left out. An element's sites are numbered in the order in which the structure lists them. HSE06 often makes so wide a gap too narrow, by a few tenths of an eV or, in the widest, by over 2 eV, so levels may lie further from one edge or both than is given, and one just inside the true gap may be missed. The edges' error also passes into the formation energies of charged states, and of those with a shallow or localised carrier.", "The remaining notes are on the crystal's structure and ground state.", "The gap in r²SCAN is typically 20 to 30% too narrow, by our tests."], "caution": "The crystal's structure or ground state is in some doubt; see the notes after the results.", "structure": {"cell": {"a": 3.078, "c": 15.106}, "sites": [["Si", "2a", 0, 0, 0], ["Si", "2b", "1/3", "2/3", 0.1668], ["Si", "2b", "1/3", "2/3", 0.8333], ["C", "2a", 0, 0, 0.3746], ["C", "2b", "1/3", "2/3", 0.0418], ["C", "2b", "1/3", "2/3", 0.7083]], "relaxed_in": "r²SCAN", "starting_structure": "a measured one from the Crystallography Open Database"}, "values": {"host_band_gap_eV": 2.92, "stable_charges": [1, 0], "further_charges_may_be_stable": true, "transition_levels": [{"charges": "+1/0", "above_valence_band_eV": 2.83, "below_conduction_band_eV": 0.08, "kind": "shallow donor"}], "formation_energy_with_fermi_level_at_valence_band_top_eV": {"+1": -1.42, "0": 1.42}, "formation_energy_with_fermi_level_in_mid_gap_eV": 0.04, "growth_for_these_energies": {"favours_the_defect": "most", "chemical_potentials_from_elements_at_0_K_eV": {"P": 0.0, "Si": -0.6}, "in_equilibrium_with": ["elemental C", "elemental P"]}}, "measured": ["Measured on SiC (6H, P63mc): defect level below the conduction band 85 meV (for P, donor, one of two levels).", "Measured on SiC (6H, P63mc): defect level below the conduction band 80 meV (for P, donor, hexagonal Si site).", "Measured on SiC (6H, P63mc): defect level below the conduction band 0.135 eV (for P, donor).", "Measured on SiC (6H, P63mc): defect level below the conduction band 81.8 meV (for P, donor, one of three levels).", "Measured on SiC (6H, P63mc): defect level below the conduction band 110 meV (for P, donor, cubic site)."], "ground_state": {"method": "r²SCAN", "program": "our DFT code", "energy_above_hull_meV_per_atom": 0, "magnetic_order": "none"}, "notes_on_the_results": {"notes": ["Charges from +1 to −1 were calculated, in a supercell of 108 atoms whose images lie 9.2 Å apart. There, at one mean-value k-point, away from Γ, VASP relaxed 27 defect structures with PBEsol, and then, with r²SCAN, the best at each charge that the defect held. A relaxation stops, often at its first step in the second functional, once it is predicted to gain under 4 meV more in the first or 8 meV in the second, and that gain is counted. One that runs out of steps may have up to 50 meV left. The size correction (after Kumagai and Oba) uses a static permittivity of 9.8 to 10.2 by axis. Each of three sites of Si had its own search through the charges. The numbers here are for the site Si3, on which the defect costs least in r²SCAN, to within 0.05 eV, at a charge of +1.", "Aligned by the mean electrostatic potential, HSE06's valence-band top lies 0.49 eV below r²SCAN's, and its conduction-band bottom 0.03 eV above r²SCAN's, whose gap is 2.40 eV with the supercell's settings. Unless it is said below, a deep level stays put while those edges move, so its depth changes by that edge's shift.", "With r²SCAN, VASP also relaxed the states that are stable or nearly so in a larger supercell, of 228 atoms whose images lie 13.4 Å apart, and corrected them likewise. That changed their energies by −0.04 eV at +1 and −0.19 eV at 0. The results include those changes, while the structures and any other state's energy are the first cell's. Counting from the valence-band top, the first cell alone gave (+1/0) shallow, about 0.081 eV from the conduction-band bottom by a hydrogen-like model.", "The level (+1/0) is shallow: no deeper state of its electron was found by a search that began in PBEsol, and a hydrogen-like model with a calculated band mass of 0.58 free-electron masses binds it by roughly 0.081 eV.", "At a charge of +1, it has 4 C at 1.82 Å, where Si had 4 C at 1.89 Å.", "The levels on the other sites are only for information, and are from r²SCAN's energies in the first supercell, counted from HSE06's valence-band top. On Si2 it costs 0.01 eV more in mid-gap, and has (+1/0) shallow, about 0.081 eV from the conduction-band bottom by a hydrogen-like model. On Si1 it costs 0.06 eV more in mid-gap, and has (+1/0) shallow, about 0.081 eV from the conduction-band bottom by a hydrogen-like model.", "With the Fermi level less than 1.42 eV above the valence-band top its energy is below zero, so it would form until it had pushed the Fermi level back.", "The remaining notes are on the crystal's structure and ground state.", "One structure of this formula that might lie lower, SiC (a second form in space group R3m, with 98 atoms in its primitive cell), went uncalculated, so the energy above the hull may be too low."]}, "run_times": {"this_property": ["Our DFT code, r²SCAN single point (12 atoms, 128 k-points): 3 s on 4 vCPUs (AMD EPYC).", "Our DFT code, HSE06 single point (12 atoms, 128 k-points): 12 s on 16 vCPUs (AMD EPYC).", "Our DFT code, r²SCAN single point with band energies (12 atoms, 200 k-points, bands at 4 k-points): 6 s on 4 vCPUs (AMD EPYC).", "Our DFT code, r²SCAN DFPT Γ-point phonons, permittivity and Born charges with their ground state (12 atoms, 128 k-points, 128-point k-mesh for the density and further k-points of its own for the field's response): 23 s on 16 vCPUs (AMD EPYC).", "pydefect, finite-size charge corrections, 26 runs: 2 to 5 s each on 4 vCPUs, summing to 79 s.", "Its runs, timed or not, include those on the perfect crystal, and any on an element, but not those behind its hull of competing phases."]}}